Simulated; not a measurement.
{"formula": "Sr3PdAg", "space_group": "P2_1/c", "property": "relaxed structure and formation energy", "method": {"name": "r²SCAN", "program": "dft", "known_error": "On alloys and other crystals with few anions or none in our tests, it missed measured formation enthalpies by 0.05 eV per atom and volumes by 1.5% on average. Its competing phases and elements may have used any of our builds. Put on one zero, their energies agreed within 0.13 meV per atom in nine of ten, but about one magnetic run in fifty ended in another state."}, "notes": ["A learned potential took the relaxation's first steps, and DFT finished it. No distortion of lower symmetry was looked for, except any that an order of spins or orbitals brings, so the crystal may be unstable against one.", "The hull is built from a list of measured and predicted phases of these elements, in the same method. Most of those were relaxed by a learned potential and then loosely by DFT, which in a few left the potential's cell as it was.", "In our tests the cohesive energies of 22 transition metals missed by 0.4 eV per atom on average, and a compound carries its elements' errors in proportion.", "The states at the Fermi level are averaged over about 0.1 eV.", "A label such as Sr1 counts that element's sites, in the structure's order.", "The formation energy is relative to fcc Sr (ferromagnetic in r²SCAN, unlike the real metal; the moments lower that metal by about 8 meV per Sr atom), fcc Pd (ferromagnetic in r²SCAN, unlike the real metal; the moments lower that metal by about 10 meV per Pd atom) and fcc Ag.", "Our list of phases has no other structure of this formula, so none was compared."], "structure": {"cell": {"a": 9.903, "b": 8.025, "c": 9.187, "beta": 107.95}, "sites": [["Sr", "4e", 0.0693, 0.0013, 0.2205], ["Sr", "4e", 0.3079, 0.166, 0.6199], ["Sr", "4e", 0.3565, 0.6931, 0.5215], ["Pd", "4e", 0.4087, 0.0244, 0.3463], ["Ag", "4e", 0.0468, 0.6665, 0.0234]], "relaxed_in": "r²SCAN", "before_relaxation": {"source": "a calculated one from the Alexandria database", "space_group": "P2_1/c", "cell": {"a": 9.933, "b": 8.097, "c": 9.162, "beta": 108.02}, "sites": [["Sr", "4e", 0.069, 0.003, 0.2191], ["Sr", "4e", 0.3068, 0.1633, 0.6187], ["Sr", "4e", 0.3571, 0.6909, 0.5138], ["Pd", "4e", 0.4081, 0.0266, 0.3414], ["Ag", "4e", 0.0512, 0.6678, 0.0261]]}}, "values": {"formation_energy_eV_per_atom": -0.357, "energy_above_hull_meV_per_atom": 36, "cohesive_energy_eV_per_atom": 2.83, "band_gap_eV": 0.0, "states_at_fermi_level_per_eV_per_atom": 0.57, "unenhanced_sommerfeld_coefficient_mJ_per_K2_per_mol_of_atoms": 1.35, "density_g_per_cm3": 4.56, "volume_Å3_per_atom": 34.73, "magnetic_order": "none", "dimensions_of_bonding": 3, "is_polar": false, "nearest_neighbours_Å": {"Ag–Ag": 2.82, "Pd–Pd": 2.87, "Sr–Pd": 3.13, "Sr–Ag": 3.16}, "neighbours": {"Sr1": "4 Ag (1 at 3.16, 2 at 3.21 and 1 at 3.44 Å), 1 Pd at 3.21 Å and 3 Sr (2 at 3.86 and 1 at 3.93 Å)", "Sr2": "3 Pd (1 at 3.13, 1 at 3.19 and 1 at 3.20 Å), 2 Ag at 3.35 and 3.63 Å and 5 Sr at 3.86 to 4.08 Å", "Sr3": "3 Pd (1 at 3.21, 1 at 3.23 and 1 at 3.36 Å), 1 Ag at 3.27 Å and 5 Sr at 3.90 to 4.13 Å", "Pd": "1 Pd at 2.87 Å and 7 Sr at 3.13 to 3.36 Å", "Ag": "1 Ag at 2.82 Å and 7 Sr at 3.16 to 3.63 Å"}, "lowest_mixture_of_other_formulas": [{"formula": "SrAg", "space_group": "Pnma", "share_of_atoms": 0.4, "formation_energy_eV_per_atom": -0.29, "structure_is_from": "the Materials Project"}, {"formula": "Sr7Pd3", "space_group": "Pnma", "share_of_atoms": 0.4, "formation_energy_eV_per_atom": -0.425, "structure_is_by_analogy": true}, {"formula": "Sr3Pd2", "space_group": "R-3", "share_of_atoms": 0.2, "formation_energy_eV_per_atom": -0.538, "structure_is_by_analogy": true}], "energy_above_that_mixture_meV_per_atom": 36}, "notes_on_the_results": {"notes": ["No lower state came from starting with parallel or opposed spins."]}, "run_times": {"relaxation_and_ground_state": ["The learned potential PET-MAD, first guess at the structure, which DFT may not use (20 atoms): 16 s on 4 vCPUs (Intel Xeon).", "r²SCAN single point, 14 runs (20 atoms): from 14 s (60 k-points, light settings) to 2.2 min (60 k-points, spin-polarised, light settings) on 16 vCPUs, summing to 14 min.", "r²SCAN relaxation (20 atoms, 60 k-points, 4 steps): 15 s on 16 vCPUs (AMD EPYC).", "r²SCAN single point with band energies (20 atoms, 72 k-points, bands at 126 k-points): 37 s on 16 vCPUs (AMD EPYC).", "Together these used 3.9 vCPU-hours."]}}